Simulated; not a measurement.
{"formula": "Tl2CdZnF6", "space_group": "P4/mmm", "property": "orbital make-up of the electronic states", "method": {"name": "r²SCAN, with Löwdin's projections of the states", "program": "our DFT code", "known_error": "In our tests on 61 crystals, our DFT code and VASP agreed within 0.05 eV on a centre and 1 point on a share nine times in ten, but another choice of orbitals often changes a share by 10 to 60% of itself, and typically moves a centre by 0.1 eV, or by 0.3 for an early metal's d and 0.7 for a metal's p."}, "notes": ["Our DFT code projects the states on free atoms' orbitals, made orthogonal by Löwdin's method, and our own script averages over energy, so counts and shares are approximate.", "A shell's centre is the mean energy of the middle 80% of its filled states, over all its element's atoms, and its marks are the means around their 10% and 90% points. Its count includes its share of the bonds, so a formally empty shell has one too.", "What a shell has below the lowest energy that is counted, as in the 2s bands of N, O and F, is left out, so its count can be short.", "In our tests against measurement (in arXiv:1505.05245 and arXiv:2007.11150), r²SCAN put the d states of Zn and Cd 1.6 to 3.2 eV too high.", "The shares of the highest filled and the lowest empty state are means over any states that are degenerate with them. Those within 0.3 eV can differ, since a flatter band nearby can outweigh that state.", "The rest of the states lies in shells that aren't named, such as most elements' outer s, or in no orbital, as between the atoms. Most metals' empty p shells aren't projected on, so their neighbours' counts and shares take in part of that weight.", "These states are calculated without spin–orbit coupling, which would split Tl 6p.", "The remaining notes are on the crystal's structure and ground state.", "Without spin–orbit coupling, the gap in r²SCAN of a halide of Tl or Pb is typically about 10% too narrow.", "With spin–orbit coupling a gap in r²SCAN is usually too narrow, so it needn't be nearer the real one than the gap without."], "values": {"filled_shells": {"Tl 6s": {"electrons_per_atom": 1.9, "centre_eV": -1.94, "lower_mark_eV": -4.4, "upper_mark_eV": -0.3}, "Tl 6p": {"electrons_per_atom": 0.5, "centre_eV": -2.92, "lower_mark_eV": -4.8, "upper_mark_eV": -1.6}, "Cd 4d": {"electrons_per_atom": 9.9, "centre_eV": -5.46, "lower_mark_eV": -6.5, "upper_mark_eV": -2.6}, "Zn 3d": {"electrons_per_atom": 10.0, "centre_eV": -3.62, "lower_mark_eV": -4.8, "upper_mark_eV": -1.6}, "F 2p": {"electrons_per_atom": 5.7, "centre_eV": -2.61, "lower_mark_eV": -5.0, "upper_mark_eV": -1.1}}, "shares_within_0.3_eV_of_the_valence_band_top_percent": {"F 2p": 50, "Tl 6s": 42, "Cd 4d": 6, "Zn 3d": 2, "Tl 6p": 1, "the rest": 1}, "shares_within_0.3_eV_of_the_conduction_band_bottom_percent": {"Tl 6p": 65, "F 2p": 10, "Tl 6s": 1, "the rest": 23}, "shares_of_the_highest_filled_state_percent": {"F 2p": 70, "Cd 4d": 30}, "shares_of_the_lowest_empty_state_percent": {"Tl 6p": 65, "F 2p": 8, "Tl 6s": 1, "Zn 3d": 1, "the rest": 25}}, "structure": {"cell": {"a": 4.3, "c": 8.456}, "sites": [["Tl", "2g", 0, 0, 0.2637], ["Cd", "1c", 0.5, 0.5, 0], ["Zn", "1d", 0.5, 0.5, 0.5], ["F", "2e", 0, 0.5, 0.5], ["F", "2f", 0, 0.5, 0], ["F", "2h", 0.5, 0.5, 0.2702]], "relaxed_in": "r²SCAN", "starting_structure": "a calculated one from the Alexandria database"}, "ground_state": {"method": "r²SCAN", "program": "our DFT code", "energy_above_hull_meV_per_atom": 12, "magnetic_order": "none"}, "notes_on_the_results": {"notes": ["Energies are from the valence-band top, and states are counted down to −12 eV, or −17 for Tl 6s, Cd 4d and Zn 3d. A shell may have gaps between its marks, so its centre is a mean and needn't be a level. Weight in a distant band can pull a mark far out, and the centre too."]}, "run_times": {"this_property": ["Our DFT code, r²SCAN single point with density of states (10 atoms, 108 k-points, 1,183-point k-mesh for the density of states): 7 s on 16 vCPUs (Intel Xeon)."]}}